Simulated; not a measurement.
{"formula": "ZrCu4ZnAl2", "space_group": "R-3m", "property": "Bader charges", "method": {"name": "r²SCAN, with Bader's analysis of the density", "program": "our DFT code", "known_error": "In our tests on over 100 crystals, our DFT code's and VASP's mean charges of an element differed by 0.01 e in the median, and by about 0.3 e at most, in perchlorates, where our DFT code's match a calculation with all the electrons."}, "notes": ["Sites are numbered by element in the order of the structure's list, and are given only where an element's atoms differ by 0.05 e or more.", "A Bader charge is not an oxidation state: in a salt it's usually smaller, and in an alloy it also counts how the atoms share the space.", "Our own script averages the atoms' charges, and gives any maximum of the density on a bond between two like atoms of a non-metal or metalloid to those atoms.", "Electrons between the atoms, as in an electride, count as an atom's unless the density has a maximum there."], "values": {"mean_charges_e": {"Zr": 1.51, "Cu": -1.08, "Zn": 0.15, "Al": 1.33}, "charges_of_unlike_sites_e": {"Cu1": -0.67, "Cu2": -1.49}, "mean_basin_volumes_Å3": {"Zr": 14.4, "Cu": 16.9, "Zn": 12.3, "Al": 9.1}}, "structure": {"cell": {"a": 4.134, "c": 22.791}, "sites": [["Zr", "3a", 0, 0, 0], ["Cu", "6c", 0, 0, 0.1287], ["Cu", "6c", 0, 0, 0.3932], ["Zn", "3b", 0, 0, 0.5], ["Al", "6c", 0, 0, 0.248]], "relaxed_in": "r²SCAN", "starting_structure": "a calculated one from the Alexandria database"}, "ground_state": {"method": "r²SCAN", "program": "our DFT code", "energy_above_hull_meV_per_atom": 73, "magnetic_order": "none"}, "run_times": {"this_property": ["Our DFT code, r²SCAN single point with Bader charges (8 atoms, 864 k-points): 42 s on 4 vCPUs (Intel Xeon)."]}}